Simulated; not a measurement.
{"formula": "NbCo3", "space_group": "P3m1", "property": "relaxed structure and ground state", "method": {"name": "PBE0", "program": "dft", "in_general": "The crystal is relaxed with density functional theory in a plane-wave PAW code, using PBE0, a hybrid functional with a quarter of exact exchange, with spin. DFT starts from a learned potential's guess (PET-MAD or PET-OMat) where that lies near the starting structure, and from the starting structure too where the guess goes far. A few collinear magnetic orders are tried wherever a moment survives, and the relaxation keeps the starting symmetry unless such an order lowers it. All this is at 0 K, for perfectly ordered crystals, without zero-point energy, spin–orbit coupling, a Hubbard U or long-range dispersion forces. Here r²SCAN relaxes each crystal first and searches its magnetic orders. PBE0 then relaxes it again on a coarser k-mesh, and its energy is corrected to the usual mesh by the change that r²SCAN shows between the two. In HSE06, where we tested it, that leaves an error of about 2 meV per atom in an insulator, and up to 20 in a metal. Where both functionals give a crystal no moments and a gap of over 0.15 eV, and r²SCAN shows that the coarser mesh displaces its structure, that is corrected in the same way.", "caveats": ["In a magnetic alloy or element, PBE0 has several states of the d orbitals, and one of lower symmetry may lie below this one. In our tests in HSE06 one did in four of eight such metals, by 0.04 to 0.21 eV per atom.", "The hcp Co that was compared keeps the crystal's symmetry. In our tests in HSE06, a state of its d orbitals with lower symmetry lay up to 0.11 eV per atom below that, though still above fcc Co.", "The real crystal is a Laves phase of the MgNi₂ type, with Co on a quarter of the Nb sites. This is an ordered model of it."]}, "notes": ["PBE0 began from r²SCAN's result, and ran on a coarser k-mesh. Its energy is corrected to the usual mesh by the change that r²SCAN shows between the two, which in a metal leaves it uncertain by 5 to 20 meV per atom.", "The hcp Co that was compared keeps the crystal's symmetry. In our tests in HSE06, a state of its d orbitals with lower symmetry lay up to 0.11 eV per atom below that, though still above fcc Co."], "structure": {"cell": {"a": 4.762, "c": 16.07}, "sites": [["Nb", "1a", 0, 0, 0], ["Nb", "1a", 0, 0, 0.1883], ["Nb", "1a", 0, 0, 0.4934], ["Nb", "1a", 0, 0, 0.6838], ["Nb", "1b", "1/3", "2/3", 0.4225], ["Nb", "1c", "2/3", "1/3", 0.9201], ["Co", "1b", "1/3", "2/3", 0.2421], ["Co", "1b", "1/3", "2/3", 0.707], ["Co", "1b", "1/3", "2/3", 0.9595], ["Co", "1c", "2/3", "1/3", 0.2231], ["Co", "1c", "2/3", "1/3", 0.4673], ["Co", "1c", "2/3", "1/3", 0.7451], ["Co", "3d", 0.1635, 0.8365, 0.8312], ["Co", "3d", 0.4993, 0.5007, 0.0918], ["Co", "3d", 0.5011, 0.4989, 0.5889], ["Co", "3d", 0.8333, 0.1667, 0.3415]], "relaxed_in": "PBE0", "starting_structure": "a calculated one from the Materials Project", "before_relaxation": {"space_group": "P6_3mc", "cell": {"a": 4.72, "c": 15.472}, "sites": [["Nb", "2a", 0, 0, 0], ["Nb", "2a", 0, 0, 0.19], ["Nb", "2b", "1/3", "2/3", 0.2693], ["Co", "2b", "1/3", "2/3", 0.4484], ["Co", "2b", "1/3", "2/3", 0.7239], ["Co", "2b", "1/3", "2/3", 0.9725], ["Co", "6c", 0.1648, 0.8352, 0.8505], ["Co", "6c", 0.4997, 0.5003, 0.5988]]}}, "values": {"volume_Å3_per_atom": 13.15, "density_g_per_cm3": 8.51, "formation_energy_eV_per_atom": 0.001, "band_gap_eV": 0.0, "magnetic_order": "antiferromagnetic", "net_spin_moment_μB_per_formula_unit": 0.0, "largest_atomic_spin_moment_μB": 2.16}, "notes_on_the_results": {"notes": ["Relaxed NbCo₃: space group P3m1, 24 atoms in the primitive cell, 13.15 Å³ per atom, 8.51 g/cm³", "The crystal began in space group P6_3mc with 24 atoms in the primitive cell, and lost some of that symmetry.", "Neighbours: Nb1 has 12 Co (6 at 2.80, 3 at 2.83 and 3 at 3.03 Å) and 4 Nb at 3.03 Å. Nb2 and Nb4 have 15 Co at 2.73 to 2.92 Å and 1 Nb at 3.03 to 3.06 Å. Nb3 has 12 Co (3 at 2.78, 3 at 2.80 and 6 at 2.83 Å) and 4 Nb (3 at 2.98 and 1 at 3.06 Å). Nb5 has 13 Co at 2.71 to 3.01 Å and 3 Nb at 2.98 Å. Nb6 has 13 Co at 2.78 to 3.09 Å and 3 Nb at 3.03 Å. Co1 and Co6 have 12 Co at 2.75 to 2.87 Å and 4 Nb at 2.81 to 2.92 Å. Co2 has 9 Co (3 at 2.35, 3 at 2.44 and 3 at 2.82 Å) and 3 Nb at 2.77 Å [icosahedron]. Co3 has 6 Co (3 at 2.49 and 3 at 2.53 Å) and 6 Nb (3 at 2.82 and 3 at 2.83 Å) [icosahedron]. Co4 has 9 Co (3 at 2.35, 3 at 2.52 and 3 at 2.77 Å) and 3 Nb at 2.81 Å [icosahedron]. Co5 has 6 Co (3 at 2.38 and 3 at 2.45 Å) and 6 Nb (3 at 2.78 and 3 at 2.84 Å) [icosahedron]. Co7 has 8 Co at 2.34 to 2.75 Å and 4 Nb (1 at 2.73, 2 at 2.78 and 1 at 3.03 Å) [icosahedron]. Co8 has 7 Co at 2.37 to 2.78 Å and 5 Nb (2 at 2.80, 2 at 2.84 and 1 at 3.09 Å) [icosahedron]. Co9 has 7 Co (6 at 2.35 to 2.40 and 1 at 2.86 Å) and 5 Nb (4 at 2.83 and 1 at 3.01 Å) [icosahedron]. Co10 has 8 Co (6 at 2.35 to 2.45 and 2 at 2.87 Å) and 4 Nb (2 at 2.71, 1 at 2.80 and 1 at 2.82 Å) [icosahedron].", "Formation energy: 0.001 eV per atom, from bcc Nb (space group Im-3m) and ferromagnetic fcc Co (space group Fm-3m; PBE0 puts this form 130 meV per atom lower than hcp Co).", "Magnetism: antiferromagnetic, with no net moment. Spins are parallel out to 2.49 Å, and opposed in all of the Co4–Co8 pairs at 2.52 Å and in none of the Co3–Co8 pairs at 2.53 Å. The moments within atomic spheres, whose radii are about 0.4 of each atom's shortest bond and so grow with it, are Nb2 ±0.51; Nb4 ±0.26; Nb1 ±0.31; Nb3 ±0.35; Nb6 0.05 and −0.09; Nb5 ±0.06; Co6 ±1.91; Co1 ±1.99; Co5 ±2.10; Co3 ±1.98; Co4 ±2.11; Co2 ±2.02; Co10 ±1.97; Co7 ±2.16; Co9 ±2.05; Co8 ±2.10 μB. r²SCAN puts a state with other moments lower, but this is the lowest that PBE0 reached. In r²SCAN itself, the best order with opposed spins lies 10.7 meV per Co above parallel spins.", "A second start, with a U on the open shells, didn't converge in at least one of the states that were compared. So a lower state may have been missed, which can lie 0.2 eV per atom below this one. In a magnetic alloy or element, PBE0 has several states of the d orbitals, and one of lower symmetry may lie below this one. In our tests in HSE06 one did in four of eight such metals, by 0.04 to 0.21 eV per atom.", "r²SCAN had relaxed the crystal to 12.56 Å³ per atom.", "Band gap (PBE0): none, so it is a metal."]}, "run_times": {"this_calculation": ["The learned potential PET-OMat, first guess at the structure, which DFT may not use (24 atoms): 7 s on 4 vCPUs (Intel Xeon).", "r²SCAN single point (24 atoms, 50 k-points, spin-polarised): 5.2 min on 4 vCPUs (Intel Xeon).", "r²SCAN single point, 12 runs (24 atoms, 192 k-points, spin-polarised, light settings): 46 s to 8.9 min each on 16 vCPUs, summing to 62 min.", "r²SCAN single point, 2 runs (spin-polarised, light settings): 8.1 min (24 atoms, 192 k-points) and 48 min (48 atoms, 128 k-points) on 32 vCPUs (Intel Xeon).", "r²SCAN relaxation, 5 runs (spin-polarised): from 58 s (24 atoms, 192 k-points, 7 steps) to 2.2 min (48 atoms, 128 k-points, 6 steps) on 16 vCPUs (AMD EPYC), summing to 6.6 min.", "r²SCAN single point, 2 runs (24 atoms): 53 s (32 k-points, spin-polarised) and 57 s (192 k-points, light settings) on 4 vCPUs (Intel Xeon).", "r²SCAN single point, 23 runs (spin-polarised): from 19 s (24 atoms, 192 k-points, light settings) to 3.4 min (48 atoms, 225 k-points) on 16 vCPUs, summing to 20 min.", "r²SCAN single point, with its SCF unconverged, 2 runs (spin-polarised, light settings): 8.6 min (24 atoms, 192 k-points) and 9.2 min (48 atoms, 128 k-points) on 16 vCPUs (AMD EPYC).", "PBE0 single point, 2 runs (spin-polarised): 31 min (24 atoms, 32 k-points) and 3.3 h (48 atoms, 16 k-points) on 32 vCPUs (AMD EPYC).", "PBE0 single point, with its SCF unconverged, 4 runs (spin-polarised): from 1.9 min (24 atoms, 32 k-points) to 9.6 min (48 atoms, 16 k-points) on 32 vCPUs (AMD EPYC), summing to 21 min.", "PBE0 relaxation, 2 runs (spin-polarised): 46 min (24 atoms, 32 k-points, 8 steps) and 5.7 h (48 atoms, 16 k-points, 7 steps) on 32 vCPUs (AMD EPYC).", "Together these used 400 vCPU-hours."]}}